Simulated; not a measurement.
{"formula": "Na3POSe3", "space_group": "Cmc2_1", "property": "spin–orbit splittings at the band edges", "method": {"name": "r²SCAN with spin–orbit coupling", "program": "dft", "known_error": "In our tests on 11 semiconductors with no atom heavier than tellurium, r²SCAN's split-off energies were typically 5% under the measured ones (in Carrier and Wei, arXiv:cond-mat/0403409), while its gaps are usually too narrow, and its spin splittings have had only one test against measurement (Sakano et al., arXiv:1205.3005)."}, "notes": ["The bands, and so the gap, were made self-consistent with spin–orbit coupling, with no atom moved.", "The remaining notes are on the crystal's structure and ground state.", "The gap in r²SCAN is typically 20 to 30% too narrow, by our tests."], "structure": {"cell": {"a": 9.845, "b": 12.169, "c": 6.077}, "sites": [["Na", "4a", 0, 0.1454, 0], ["Na", "8b", 0.2001, 0.3844, 0.0728], ["P", "4a", 0, 0.2939, 0.4425], ["O", "4a", 0, 0.3083, 0.1921], ["Se", "4a", 0, 0.1144, 0.5181], ["Se", "8b", 0.1854, 0.367, 0.5848]], "relaxed_in": "r²SCAN", "starting_structure": "a guess, made by putting other elements into another crystal's structure, and relaxing or resizing it with learned potentials"}, "values": {"r²SCAN_gap_without_the_coupling_eV": 2.46, "r²SCAN_gap_with_the_coupling_eV": 2.45, "valence_top_at": "Γ", "conduction_bottom_at": "Γ", "valence_spin_splitting_meV": 0, "valence_spin_splitting_coefficient_α_eV_Å": 0.08, "conduction_spin_splitting_meV": 0, "conduction_spin_splitting_coefficient_α_eV_Å": 0.07}, "ground_state": {"method": "r²SCAN", "program": "dft", "energy_above_hull_meV_per_atom": 0, "magnetic_order": "none"}, "notes_on_the_results": {"notes": ["Without the coupling, neither edge is a threefold level that lies clear of the other bands, so no split-off energy is given.", "Spins at the valence edge: the band's two branches lie within 1 meV of each other. Near Γ they part by 2αk, with a linear coefficient α of 0.08 eV Å along [0 1 0], under 0.05 along [1 0 0], and next to nothing at right angles to both. The spins turn the opposite way to k as k goes round the point, in Dresselhaus's pattern. Their component along any one axis makes up at most 74% of their squared length, with each direction of k weighted by its splitting squared. Rashba's pattern makes up 6% of the spins' squared length, with the same weights.", "Spins at the conduction edge: the band's two branches lie within 1 meV of each other. Near Γ they part by 2αk, with a linear coefficient α of 0.07 eV Å across [0 0 1] and next to nothing along it. The spins circle round the point at right angles to k, in Rashba's pattern. Their component along any one axis makes up at most 58% of their squared length, with each direction of k weighted by its splitting squared. Rashba's pattern makes up 99% of the spins' squared length, with the same weights."]}, "run_times": {"this_property": ["r²SCAN+SOC single point with band energies (16 atoms, 32 k-points, with a search for the band edges over many further k-points): 47 s on 16 vCPUs (AMD EPYC)."]}}